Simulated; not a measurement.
{"formula": "Y2Hf2O5Se2", "space_group": "I4/mmm", "property": "point defect", "of": {"defect": "Nb on Hf's site"}, "method": {"name": "r²SCAN supercell at one k-point, searched from several starting structures in PBEsol, relaxed in VASP, given its energies by single points in our DFT code, corrected for its size, and set against HSE06's band edges", "program": "VASP 6.6.1 for the supercells' structures, with our DFT code for their energies, our DFT code for the band edges and the permittivity, and pydefect 0.10.1 for the correction", "known_error": "Twenty donors' levels were 0.15 eV from measured ones on average, but the seven deeper than 0.1 eV were 0.4 off and the worst 1.4; formation energies were 0.5 eV off for Schottky and Frenkel pairs, nearly all in halides, and a like calculation of neutral oxygen vacancies was 0.8 eV off. All those tests but the oxygen vacancies' had VASP's energies for the supercells, and not our DFT code's. The cells weren't relaxed again in our DFT code, which would usually change the energies only slightly. A capture's relaxation and emission peak are more sensitive to that."}, "notes": ["Charges from +1 to −3 were calculated, in a supercell of 99 atoms whose images lie 11.8 Å apart. There, at one mean-value k-point, away from Γ, VASP relaxed 21 defect structures with PBEsol, and then, with r²SCAN, the best at each charge that the defect held. A relaxation stops, often at its first step in the second functional, once it is predicted to gain under 4 meV more in the first or 8 meV in the second, and that gain is counted. One that runs out of steps may have up to 50 meV left. The size correction (after Kumagai and Oba) uses a static permittivity of 13.2 to 16.7 by axis.", "Each charge's spin was chosen at a k-point that splits degenerate levels, and in PBEsol unless another came close there, so a higher one may be the true one. Only the nearest neighbours are listed, so longer bonds may be left out. HSE06 often makes so wide a gap too narrow, by a few tenths of an eV or, in the widest, by over 2 eV, so levels may lie further from one edge or both than is given, and one just inside the true gap may be missed. The edges' error also passes into the formation energies of charged states, and of those with a shallow or localised carrier.", "The remaining notes are on the crystal's structure and ground state.", "The gap in r²SCAN is typically 20 to 30% too narrow, by our tests.", "With spin–orbit coupling a gap in r²SCAN is usually too narrow, so it needn't be nearer the real one than the gap without."], "caution": "Some of these results are doubtful; see the notes after them.", "values": {"host_band_gap_eV": 3.1, "stable_charges": [1, 0, -1], "further_charges_may_be_stable": true, "transition_levels": [{"charges": "+1/0", "above_valence_band_eV": 1.64, "below_conduction_band_eV": 1.46}, {"charges": "0/-1", "above_valence_band_eV": 2.6, "below_conduction_band_eV": 0.5}], "formation_energy_with_fermi_level_at_valence_band_top_eV": {"+1": -0.56, "0": 1.08, "-1": 3.68, "-3": 10.83}, "formation_energy_with_fermi_level_in_mid_gap_eV": 0.99, "growth_for_these_energies": {"favours_the_defect": "most", "chemical_potentials_from_elements_at_0_K_eV": {"Nb": -1.48, "Hf": -3.75}, "in_equilibrium_with": ["the phases into which the crystal would decompose, in its place", "solid HfO₂ from the Materials Project", "solid Y₂Se₃ from the Materials Project", "solid Y₂O₂Se from the Materials Project", "solid NbSe₂ from the Materials Project"]}, "unpaired_electrons": {"+1": 0, "0": 1, "-1": 2}, "capture_of_a_carrier": {"charge_before": 0, "captures": "hole", "zero_phonon_line_eV": 1.64, "relaxation_energy_eV": 0.88, "mean_phonon_energy_meV": 79, "huang_rhys_factor": 11.2, "classical_barrier_to_nonradiative_capture_eV": 0.16, "emission_peak_if_radiative_eV": 0.76, "emission_width_at_300_K_eV": 0.65}}, "structure": {"cell": {"a": 3.944, "c": 24.362}, "sites": [["Y", "4e", 0, 0, 0.3343], ["Hf", "4e", 0, 0, 0.0796], ["O", "2a", 0, 0, 0], ["O", "8g", 0, 0.5, 0.1031], ["Se", "4e", 0, 0, 0.2065]], "relaxed_in": "r²SCAN", "starting_structure": "a calculated one, made by putting other elements into a structure from the Materials Project or the Crystallography Open Database and relaxing it with the learned potential PET-OMat"}, "ground_state": {"method": "r²SCAN", "program": "our DFT code", "energy_above_hull_meV_per_atom": 35, "magnetic_order": "none"}, "notes_on_the_results": {"notes": ["Aligned by the mean electrostatic potential, HSE06's valence-band top lies 0.28 eV below r²SCAN's, and its conduction-band bottom 0.23 eV above r²SCAN's, whose gap is 2.60 eV with the supercell's settings. These values leave out spin–orbit coupling, which narrows the ground state's gap by 0.14 eV. Unless it is said below, a deep level stays put while those edges move, so its depth changes by that edge's shift.", "The formation energies and levels are from single points in our DFT code with r²SCAN, at the same k-point, on the structures that VASP relaxed: the perfect cell's and the defect's at charges of +1, 0, −1 and −3. The elements' energies are our DFT code's too, as the chemical potentials are. The structures, the spins, the orbitals that decide which states count and the relaxation that follows a capture are VASP's. So are r²SCAN's own gap and band edges above. Any other structure's energy is VASP's, plus the two codes' difference at the nearest of those charges.", "At a charge of +1, it has 5 O at 1.87 to 1.99 Å, where Hf had 5 O at 1.94 to 2.05 Å. At a charge of 0, with one unpaired electron and 86% of the atoms' spin on one Nb, it has 5 O at 1.88 to 2.08 Å, where Hf had 5 O at 1.94 to 2.05 Å. At a charge of −1, with two unpaired electrons and 83% of the atoms' spin on one Nb, it has 5 O at 2.01 to 2.16 Å, where Hf had 5 O at 1.94 to 2.05 Å.", "These energies put the crystal 35 meV per atom above its competing phases of other formulas, so it is taken as level with them, which narrows the chemical potentials' range or fixes them.", "At a charge of 0 the defect can capture a hole from the valence-band top, which frees 1.64 eV. The atoms then move, by 1.9 amu^½ Å in mass-weighted distance, and give 0.88 eV to phonons, so the emission peaks at 0.76 eV. Of that relaxation, 0.23 eV is the correction for the cell's size, mostly for the ions' polarisation beyond it. The motion and its forces are only those within the cell. By the forces that set off that motion, the phonons' mean energy is 79 meV, and so the Huang–Rhys factor is 11. That makes the band 0.62 eV wide at half its height in the cold, and 0.65 eV at 300 K. The two states' parabolas cross 0.16 eV up, which is the classical barrier to capture without light. Any error in HSE06's gap passes into these energies. Stiff modes rule the phonons' mean energy, so the Huang–Rhys factor is a lower bound. This isn't the light of a transition within Nb's own d or f shells, which wasn't calculated. In our tests in GaN, this method's emission peaks were 0.15 to 0.9 eV too low.", "Where Nb has a partly filled d or f shell, its levels are less sure, since r²SCAN misplaces such a shell. At a charge of −3 a state with four unpaired electrons lay lowest in PBEsol, but had some of its charge in a band. So the one that was kept, with no unpaired electrons, may be an excited state, and that charge more stable than it seems.", "O₂ is taken as no richer than at 1000 K and 1 bar, and all else is at 0 K. With the Fermi level less than 0.56 eV above the valence-band top its energy is below zero, so it would form until it had pushed the Fermi level back."]}, "run_times": {"this_property": ["Our DFT code, HSE06 single point (11 atoms, 49 k-points): 27 s on 16 vCPUs (AMD EPYC).", "Our DFT code, r²SCAN single point with band energies (11 atoms, 144 k-points, bands at 4 k-points): 10 s on 4 vCPUs (AMD EPYC).", "Our DFT code, r²SCAN DFPT Γ-point phonons, permittivity and Born charges with their ground state (11 atoms, 100 k-points, further k-points of its own for the field's response): 35 s on 16 vCPUs (AMD EPYC).", "pydefect, finite-size charge corrections, 27 runs: 2 to 4 s each on 4 vCPUs (AMD EPYC), summing to 71 s.", "Our DFT code, r²SCAN single point, 5 runs (99 atoms, 1 k-point): from 55 s to 2.9 min (spin-polarised, charged cell) on 4 vCPUs (Intel Xeon), summing to 7.8 min.", "Its runs, timed or not, include those on the perfect crystal, and any on an element, but not those behind its hull of competing phases."]}}